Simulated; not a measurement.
{"formula": "Co24Pt5", "space_group": "I-43m", "property": "magnetic moments under pressure", "method": {"name": "r²SCAN, from cells of slightly less and more volume with the shape and atoms relaxed, at 0 K", "program": "dft", "known_error": "In our tests of r²SCAN on three strongly magnetic metals, the net moment's fall with pressure was within 12% of the measured one in two of them, but three times too small in YFe₂, and in 29 crystals whose d ln m/d ln V was 1 or more, another meta-GGA found no magnetic order in half, and typically differed by a factor of two in the rest."}, "notes": ["The values leave out spin–orbit coupling.", "The remaining notes are on the crystal's structure and ground state.", "r²SCAN puts the magnetic metals Cr, Fe and Co too low in energy beside many of their compounds, so one that has been made can seem unstable, most of all where that element is among its competing phases.", "r²SCAN can give a metal moments that are too large, or that the real one lacks, and can choose the wrong order."], "values": {"log_moment_slope_with_log_volume": 0.46, "hydrostatic_bulk_modulus_GPa": 223}, "structure": {"cell": {"a": 8.771}, "sites": [["Co", "24g", 0.0913, 0.0913, 0.2823], ["Co", "24g", 0.1422, 0.1422, 0.5293], ["Pt", "2a", 0, 0, 0], ["Pt", "8c", 0.3143, 0.3143, 0.3143]], "relaxed_in": "r²SCAN", "starting_structure": "a calculated one from the Alexandria database"}, "ground_state": {"method": "r²SCAN", "program": "dft", "energy_above_hull_meV_per_atom": 43, "magnetic_order": "ferromagnetic"}, "notes_on_the_results": {"notes": ["With 2% less and more volume (steps of 0.02 in ln V), and the shape and atoms relaxed, in the same magnetic order, the pressure changes by +4.68 and −4.24 GPa, which is a bulk modulus of 223 GPa.", "The integral of the spin density's size, which is 1.85 μB per atom, changes by −0.94% when squeezed and by +0.90% when stretched, so d ln m/d ln V is 0.46. The net moment changes by −0.356 and +0.335 μB per formula unit."]}, "run_times": {"this_property": ["r²SCAN relaxation in a fixed cell, 3 runs (29 atoms, 7×7×7 k-mesh, spin-polarised): from 62 s (2 steps) to 1.9 min (4 steps) on 16 vCPUs (Intel Xeon), summing to 4.8 min."]}}